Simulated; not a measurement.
{"formula": "InHfSbO6", "space_group": "P-31c", "property": "refractive index and optical absorption", "method": {"name": "r²SCAN by independent particles, moved to HSE06's gap, without excitons, local fields, phonons or spin–orbit coupling", "program": "dft", "known_error": "In our tests on 54 crystals with direct gaps over 1.2 eV, it missed the refractive index measured below the gap by 3% on average, while Abbe numbers were about a quarter too high, and absorption near the edge was often only half the measured."}, "notes": ["If p, d or f levels of Sb form a band edge, spin–orbit coupling mixes them, which can shrink the spread between polarisations.", "The onsets share the error of HSE06's gap. In our tests on 31 oxides and halides of Zn, Cd, Ga, In, Ge, Sn or Sb, HSE06's gap was nearly always narrower than the measured one, by 0.55 eV on average.", "The remaining notes are on the crystal's structure and ground state.", "The gap in r²SCAN is typically 20 to 30% too narrow, by our tests."], "structure": {"cell": {"a": 5.314, "c": 9.111}, "sites": [["In", "2b", 0, 0, 0], ["Hf", "2c", "1/3", "2/3", 0.25], ["Sb", "2d", "2/3", "1/3", 0.25], ["O", "12i", 0.0134, 0.3552, 0.6325]], "relaxed_in": "r²SCAN", "starting_structure": "a calculated one from the Alexandria database"}, "values": {"refractive_index_at_long_wavelengths": 1.98, "electronic_permittivity": 3.9, "refractive_index_at_589_nm": 2.01, "refractive_index_at_589_nm_by_polarisation": {"across c": 2.05, "along c": 1.94}, "birefringence_at_long_wavelengths": 0.104, "birefringence_at_589_nm": 0.108, "abbe_number": 36, "onset_of_direct_absorption_at_1_per_μm_eV": 4.12, "onset_above_band_gap_eV": 0.14, "onset_of_direct_absorption_at_10_per_μm_eV": 5.44, "direct_absorption_at_589_nm_per_μm": 0, "efficiency_of_an_ideal_solar_cell_0.5_μm_thick_by_direct_absorption_percent": 0.0}, "ground_state": {"method": "r²SCAN", "program": "dft", "energy_above_hull_meV_per_atom": 107, "magnetic_order": "none"}, "notes_on_the_results": {"notes": ["Every transition is moved up by 1.04 eV, which makes the least direct gap 3.97 eV, as in HSE06. That is also its band gap.", "The transition across r²SCAN's least direct gap, at Γ, is allowed: its Kane energy 2|p|²/m is 1.22 eV, as a mean over polarisations (0.00 across c and 3.7 along c).", "Some polarisation reaches 1 per μm at 3.99 eV, and at 4.63 eV all of them do, a spread of 0.64 eV. By axis, it is first reached at 4.63 eV across c and 3.99 eV along c.", "Up to 11 eV, the mean ε₂, smoothed by 0.1 eV, has a peak of 4.4 at 7.7 eV."]}, "run_times": {"this_property": ["HSE06 single point with band energies (18 atoms, 48 k-points, bands at 4 k-points): 17 s on 16 vCPUs (AMD EPYC).", "r²SCAN single point with independent-particle optics (18 atoms, 75 k-points, 151 bands, k·p interpolation between the k-points): 69 s on 4 vCPUs (AMD EPYC).", "r²SCAN single point with independent-particle optics (18 atoms, 75 k-points, 1 k-point for the optics, 38 empty bands): 16 s on 4 vCPUs (AMD EPYC).", "Together these used 10 vCPU-minutes."]}}